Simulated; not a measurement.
{"material": "amorphous SnO₂ on GaN", "family": "amorphous insulators on GaN and silicon carbide", "design": {"channel": "GaN", "host": "Sn", "guest": null, "share": 0.5, "nitrogen": 0}, "what": "one periodic stack of amorphous SnO₂ and GaN(0001), with two interfaces", "formula": "Ga120Sn38H18N120O85", "method": "Quenched from the melt with the learned potential PET-MAD, and partly relaxed in r²SCAN with the channel's inner planes held. The barriers use this stack's line-up, HSE06 edges for the channel, and dielectric-dependent PBE0 edges for the vibrating glass. The channel is two mirrored halves, whose backs are capped with hydrogen and face each other across a gap.", "check_against_measurements": {"summary": "Barriers for holes were compared with 18 photoemission values from three groups, mostly of simple oxides on GaN. A change of insulator within one group's values was 0.63 eV off, against 1.03 eV for predicting no change, but among the metal oxides alone it was hardly better than predicting no change. Barriers for electrons failed the same check (1.6 eV off, no better than no change), and oxynitrides, the interface's own dipole and the other properties are unchecked.", "properties": {"barrier for holes": {"bar": "missed, with an error in a change of 0.63 eV, where 0.5 was allowed and predicting no change gives 1.03", "least_change_taken_as_resolved": "0.65 eV"}}, "failed": {"barrier for electrons": "an error in a change of 1.63 eV, against a bar of 0.50 and 1.60 for predicting no change"}}, "known_limit": "Against 12 measured cases on GaN and SiC, ten of this method's conduction edges were within about 0.8 eV, as often high as low. MgO's was about 3 eV too low, and that of an oxide of Al and Ti 1.5 eV too high. So a change in the barrier for electrons between insulators was no better than predicting none.", "caveats": ["By our own rule, a cell is partly crystallised if its cations' strongest Bragg peak is over half a perfect crystal's. Glassy ones have 0.15 to 0.4 of it, and some lie between.", "The hybrid's gaps of these glasses can miss those of real films by about 2 eV either way. Silica's is 9.9 eV against a measured 8.9 (Afanas'ev and Stesmans, 2000), and MgO's barriers on GaN are 2.3 eV for holes and 0.1 for electrons, against a measured 1.2 and 2.8 (Supardan and colleagues, 2019)."], "quench_ps": 13.8, "partly_crystallised": false, "strongest_bragg_peak_of_the_cations": 0.354, "barriers_ev": {"electrons": -1.561, "holes": 1.295}, "r2scan_gap_at_one_k_point_ev": 1.187, "largest_force_left_ev_angstrom": 0.068, "structure_from_learned_potential": {"lattice_angstrom": [[9.567, 5.524, 0.0], [-9.567, 5.524, 0.0], [0.0, 0.0, 46.795]], "sites_fractional": [["Ga", 0.0046, 0.5056, 0.6008], ["Ga", 0.1702, 0.8362, 0.5995], ["Ga", 0.0062, 0.0021, 0.5997], ["Ga", 0.1702, 0.3324, 0.5997], ["Ga", 0.3339, 0.6628, 0.6014], ["Ga", 0.3375, 0.1702, 0.5976], ["Ga", 0.508, 0.5049, 0.5986], ["Ga", 0.6698, 0.8348, 0.5979], ["Ga", 0.5075, 0.9978, 0.6018], ["Ga", 0.6694, 0.3346, 0.6021], ["Ga", 0.8372, 0.667, 0.5973], ["Ga", 0.8385, 0.1729, 0.5994], ["N", 0.1697, 0.6696, 0.5865], ["N", 0.3398, 0.0014, 0.587], ["N", 0.1702, 0.168, 0.5847], ["N", 0.3376, 0.4987, 0.5861], ["N", 0.4992, 0.8291, 0.5859], ["N", 0.5061, 0.336, 0.5859], ["N", 0.6723, 0.6699, 0.5845], ["N", 0.839, 0.005, 0.5863], ["N", 0.6692, 0.1689, 0.5867], ["N", 0.8352, 0.4978, 0.586], ["N", 0.004, 0.8356, 0.5852], ["N", 0.0066, 0.3404, 0.5861], ["Ga", 0.167, 0.6667, 0.5447], ["Ga", 0.3345, 0.9998, 0.5447], ["Ga", 0.1669, 0.1671, 0.5437], ["Ga", 0.3338, 0.4999, 0.5445], ["Ga", 0.4991, 0.8326, 0.5446], ["Ga", 0.5018, 0.334, 0.5443], ["Ga", 0.6672, 0.6671, 0.5435], ["Ga", 0.8346, 0.0011, 0.5444], ["Ga", 0.6665, 0.167, 0.5449], ["Ga", 0.8333, 0.4986, 0.5444], ["Ga", 0.0007, 0.834, 0.5439], ["Ga", 0.0011, 0.3347, 0.5445], ["N", 0.0, 0.5, 0.5304], ["N", 0.1667, 0.8333, 0.5304], ["N", 0.0, 0.0, 0.5304], ["N", 0.1667, 0.3333, 0.5304], ["N", 0.3333, 0.6667, 0.5304], ["N", 0.3333, 0.1667, 0.5304], ["N", 0.5, 0.5, 0.5304], ["N", 0.6667, 0.8333, 0.5304], ["N", 0.5, 0.0, 0.5304], ["N", 0.6667, 0.3333, 0.5304], ["N", 0.8333, 0.6667, 0.5304], ["N", 0.8333, 0.1667, 0.5304], ["Ga", 0.0, 0.5, 0.4886], ["Ga", 0.1667, 0.8333, 0.4886], ["Ga", 0.0, 0.0, 0.4886], ["Ga", 0.1667, 0.3333, 0.4886], ["Ga", 0.3333, 0.6667, 0.4886], ["Ga", 0.3333, 0.1667, 0.4886], ["Ga", 0.5, 0.5, 0.4886], ["Ga", 0.6667, 0.8333, 0.4886], ["Ga", 0.5, 0.0, 0.4886], ["Ga", 0.6667, 0.3333, 0.4886], ["Ga", 0.8333, 0.6667, 0.4886], ["Ga", 0.8333, 0.1667, 0.4886], ["N", 0.1667, 0.6667, 0.4749], ["N", 0.3333, 1.0, 0.4749], ["N", 0.1667, 0.1667, 0.4749], ["N", 0.3333, 0.5, 0.4749], ["N", 0.5, 0.8333, 0.4749], ["N", 0.5, 0.3333, 0.4749], ["N", 0.6667, 0.6667, 0.4749], ["N", 0.8333, 1.0, 0.4749], ["N", 0.6667, 0.1667, 0.4749], ["N", 0.8333, 0.5, 0.4749], ["N", 0.0, 0.8333, 0.4749], ["N", 1.0, 0.3333, 0.4749], ["Ga", 0.1667, 0.6667, 0.4331], ["Ga", 0.3333, 1.0, 0.4331], ["Ga", 0.1667, 0.1667, 0.4331], ["Ga", 0.3333, 0.5, 0.4331], ["Ga", 0.5, 0.8333, 0.4331], ["Ga", 0.5, 0.3333, 0.4331], ["Ga", 0.6667, 0.6667, 0.4331], ["Ga", 0.8333, 1.0, 0.4331], ["Ga", 0.6667, 0.1667, 0.4331], ["Ga", 0.8333, 0.5, 0.4331], ["Ga", 0.0, 0.8333, 0.4331], ["Ga", 1.0, 0.3333, 0.4331], ["N", 0.0, 0.5, 0.4194], ["N", 0.1667, 0.8333, 0.4194], ["N", 0.0, 0.0, 0.4194], ["N", 0.1667, 0.3333, 0.4194], ["N", 0.3333, 0.6667, 0.4194], ["N", 0.3333, 0.1667, 0.4194], ["N", 0.5, 0.5, 0.4194], ["N", 0.6667, 0.8333, 0.4194], ["N", 0.5, 0.0, 0.4194], ["N", 0.6667, 0.3333, 0.4194], ["N", 0.8333, 0.6667, 0.4194], ["N", 0.8333, 0.1667, 0.4194], ["Ga", 0.0, 0.5, 0.3776], ["Ga", 0.1667, 0.8333, 0.3776], ["Ga", 0.0, 0.0, 0.3776], ["Ga", 0.1667, 0.3333, 0.3776], ["Ga", 0.3333, 0.6667, 0.3776], ["Ga", 0.3333, 0.1667, 0.3776], ["Ga", 0.5, 0.5, 0.3776], ["Ga", 0.6667, 0.8333, 0.3776], ["Ga", 0.5, 0.0, 0.3776], ["Ga", 0.6667, 0.3333, 0.3776], ["Ga", 0.8333, 0.6667, 0.3776], ["Ga", 0.8333, 0.1667, 0.3776], ["N", 0.1667, 0.6667, 0.3639], ["N", 0.3333, 1.0, 0.3639], ["N", 0.1667, 0.1667, 0.3639], ["N", 0.3333, 0.5, 0.3639], ["N", 0.5, 0.8333, 0.3639], ["N", 0.5, 0.3333, 0.3639], ["N", 0.6667, 0.6667, 0.3639], ["N", 0.8333, 1.0, 0.3639], ["N", 0.6667, 0.1667, 0.3639], ["N", 0.8333, 0.5, 0.3639], ["N", 0.0, 0.8333, 0.3639], ["N", 1.0, 0.3333, 0.3639], ["H", 0.3333, 1.0, 0.3421], ["H", 0.1667, 0.1667, 0.3421], ["H", 0.3333, 0.5, 0.3421], ["H", 0.5, 0.8333, 0.3421], ["H", 0.6667, 0.6667, 0.3421], ["H", 0.6667, 0.1667, 0.3421], ["H", 0.8333, 0.5, 0.3421], ["H", 0.0, 0.8333, 0.3421], ["H", 1.0, 0.3333, 0.3421], ["Ga", 0.9965, 0.4953, 0.0001], ["Ga", 0.1627, 0.8305, 0.0005], ["Ga", 0.9972, 0.9973, 0.0003], ["Ga", 0.1628, 0.3299, 0.9985], ["Ga", 0.3311, 0.6627, 0.9984], ["Ga", 0.3299, 0.1648, 0.9994], ["Ga", 0.4956, 0.4964, 0.9982], ["Ga", 0.6616, 0.8296, 0.0013], ["Ga", 0.4942, 0.9978, 1.0], ["Ga", 0.6613, 0.3299, 0.9989], ["Ga", 0.828, 0.6607, 0.0005], ["Ga", 0.8316, 0.1652, 0.0009], ["N", 0.1635, 0.6636, 0.013], ["N", 0.3288, 0.9967, 0.0142], ["N", 0.1621, 0.1632, 0.0136], ["N", 0.3302, 0.4966, 0.0132], ["N", 0.4966, 0.832, 0.0138], ["N", 0.4964, 0.332, 0.0135], ["N", 0.6635, 0.6637, 0.0135], ["N", 0.8295, 0.9959, 0.0141], ["N", 0.6624, 0.1632, 0.0133], ["N", 0.8303, 0.4968, 0.0138], ["N", 0.9944, 0.8284, 0.0138], ["N", 0.9976, 0.3313, 0.0144], ["Ga", 0.1666, 0.666, 0.0548], ["Ga", 0.3329, 1.0, 0.0554], ["Ga", 0.1665, 0.1667, 0.0549], ["Ga", 0.333, 0.4994, 0.0545], ["Ga", 0.4991, 0.8331, 0.0552], ["Ga", 0.4996, 0.3335, 0.0547], ["Ga", 0.6659, 0.6657, 0.0552], ["Ga", 0.8331, 0.9996, 0.0555], ["Ga", 0.6659, 0.1664, 0.055], ["Ga", 0.833, 0.4992, 0.0552], ["Ga", 0.9994, 0.8327, 0.0554], ["Ga", 0.0004, 0.3332, 0.0553], ["N", 0.0, 0.5, 0.0692], ["N", 0.1667, 0.8333, 0.0692], ["N", 0.0, 0.0, 0.0692], ["N", 0.1667, 0.3333, 0.0692], ["N", 0.3333, 0.6667, 0.0692], ["N", 0.3333, 0.1667, 0.0692], ["N", 0.5, 0.5, 0.0692], ["N", 0.6667, 0.8333, 0.0692], ["N", 0.5, 0.0, 0.0692], ["N", 0.6667, 0.3333, 0.0692], ["N", 0.8333, 0.6667, 0.0692], ["N", 0.8333, 0.1667, 0.0692], ["Ga", 0.0, 0.5, 0.111], ["Ga", 0.1667, 0.8333, 0.111], ["Ga", 0.0, 0.0, 0.111], ["Ga", 0.1667, 0.3333, 0.111], ["Ga", 0.3333, 0.6667, 0.111], ["Ga", 0.3333, 0.1667, 0.111], ["Ga", 0.5, 0.5, 0.111], ["Ga", 0.6667, 0.8333, 0.111], ["Ga", 0.5, 0.0, 0.111], ["Ga", 0.6667, 0.3333, 0.111], ["Ga", 0.8333, 0.6667, 0.111], ["Ga", 0.8333, 0.1667, 0.111], ["N", 0.1667, 0.6667, 0.1247], ["N", 0.3333, 1.0, 0.1247], ["N", 0.1667, 0.1667, 0.1247], ["N", 0.3333, 0.5, 0.1247], ["N", 0.5, 0.8333, 0.1247], ["N", 0.5, 0.3333, 0.1247], ["N", 0.6667, 0.6667, 0.1247], ["N", 0.8333, 1.0, 0.1247], ["N", 0.6667, 0.1667, 0.1247], ["N", 0.8333, 0.5, 0.1247], ["N", 0.0, 0.8333, 0.1247], ["N", 1.0, 0.3333, 0.1247], ["Ga", 0.1667, 0.6667, 0.1665], ["Ga", 0.3333, 1.0, 0.1665], ["Ga", 0.1667, 0.1667, 0.1665], ["Ga", 0.3333, 0.5, 0.1665], ["Ga", 0.5, 0.8333, 0.1665], ["Ga", 0.5, 0.3333, 0.1665], ["Ga", 0.6667, 0.6667, 0.1665], ["Ga", 0.8333, 1.0, 0.1665], ["Ga", 0.6667, 0.1667, 0.1665], ["Ga", 0.8333, 0.5, 0.1665], ["Ga", 0.0, 0.8333, 0.1665], ["Ga", 1.0, 0.3333, 0.1665], ["N", 0.0, 0.5, 0.1802], ["N", 0.1667, 0.8333, 0.1802], ["N", 0.0, 0.0, 0.1802], ["N", 0.1667, 0.3333, 0.1802], ["N", 0.3333, 0.6667, 0.1802], ["N", 0.3333, 0.1667, 0.1802], ["N", 0.5, 0.5, 0.1802], ["N", 0.6667, 0.8333, 0.1802], ["N", 0.5, 0.0, 0.1802], ["N", 0.6667, 0.3333, 0.1802], ["N", 0.8333, 0.6667, 0.1802], ["N", 0.8333, 0.1667, 0.1802], ["Ga", 0.0, 0.5, 0.222], ["Ga", 0.1667, 0.8333, 0.222], ["Ga", 0.0, 0.0, 0.222], ["Ga", 0.1667, 0.3333, 0.222], ["Ga", 0.3333, 0.6667, 0.222], ["Ga", 0.3333, 0.1667, 0.222], ["Ga", 0.5, 0.5, 0.222], ["Ga", 0.6667, 0.8333, 0.222], ["Ga", 0.5, 0.0, 0.222], ["Ga", 0.6667, 0.3333, 0.222], ["Ga", 0.8333, 0.6667, 0.222], ["Ga", 0.8333, 0.1667, 0.222], ["N", 0.1667, 0.6667, 0.2357], ["N", 0.3333, 1.0, 0.2357], ["N", 0.1667, 0.1667, 0.2357], ["N", 0.3333, 0.5, 0.2357], ["N", 0.5, 0.8333, 0.2357], ["N", 0.5, 0.3333, 0.2357], ["N", 0.6667, 0.6667, 0.2357], ["N", 0.8333, 1.0, 0.2357], ["N", 0.6667, 0.1667, 0.2357], ["N", 0.8333, 0.5, 0.2357], ["N", 0.0, 0.8333, 0.2357], ["N", 1.0, 0.3333, 0.2357], ["H", 0.3333, 1.0, 0.2575], ["H", 0.1667, 0.1667, 0.2575], ["H", 0.3333, 0.5, 0.2575], ["H", 0.5, 0.8333, 0.2575], ["H", 0.6667, 0.6667, 0.2575], ["H", 0.6667, 0.1667, 0.2575], ["H", 0.8333, 0.5, 0.2575], ["H", 0.0, 0.8333, 0.2575], ["H", 1.0, 0.3333, 0.2575], ["O", 0.7057, 0.1743, 0.6865], ["O", 0.6138, 0.0229, 0.8197], ["O", 0.527, 0.9848, 0.6397], ["Sn", 0.0193, 0.9072, 0.7189], ["Sn", 0.7332, 0.933, 0.8221], ["Sn", 0.8207, 0.9903, 0.9387], ["O", 0.4584, 0.4884, 0.7938], ["O", 0.4829, 0.73, 0.7456], ["Sn", 0.5842, 0.175, 0.8309], ["O", 0.9926, 0.5203, 0.6412], ["O", 0.4128, 0.9849, 0.7418], ["O", 0.4889, 0.9224, 0.6978], ["Sn", 0.0389, 0.6952, 0.7673], ["Sn", 0.9573, 0.4587, 0.8365], ["O", 0.1182, 0.8725, 0.8542], ["O", 0.5708, 0.351, 0.8422], ["O", 0.6695, 0.3379, 0.6427], ["Sn", 0.5752, 0.6875, 0.7781], ["O", 0.9154, 0.0931, 0.809], ["O", 0.1328, 0.6441, 0.8575], ["O", 0.1411, 0.9634, 0.9116], ["O", 0.8035, 0.7859, 0.8289], ["O", 0.1573, 0.8443, 0.6395], ["O", 0.0669, 0.2631, 0.7674], ["Sn", 0.2245, 0.0739, 0.8736], ["O", 0.6242, 0.592, 0.7436], ["O", 0.5456, 0.7462, 0.8195], ["Sn", 0.7749, 0.1445, 0.8883], ["Sn", 0.9975, 0.1483, 0.6642], ["Sn", 0.6317, 0.9395, 0.6678], ["O", 0.5482, 0.5155, 0.6374], ["O", 0.0415, 0.0218, 0.6384], ["O", 0.3115, 0.6216, 0.6994], ["Sn", 0.8169, 0.4653, 0.9369], ["O", 0.1537, 0.3223, 0.9603], ["O", 0.466, 0.9821, 0.9602], ["Sn", 0.5419, 0.3149, 0.8865], ["Sn", 0.2796, 0.8401, 0.8395], ["Sn", 0.4681, 0.574, 0.7147], ["O", 0.9152, 0.712, 0.737], ["O", 0.3271, 0.1583, 0.9613], ["O", 0.9623, 0.96, 0.9611], ["Sn", 0.5369, 0.7454, 0.8657], ["O", 0.6333, 0.5066, 0.6903], ["Sn", 0.9974, 0.6911, 0.6655], ["O", 0.9373, 0.1448, 0.9106], ["O", 0.6414, 0.2054, 0.8733], ["O", 0.3181, 0.4462, 0.7396], ["O", 0.6633, 0.3327, 0.9606], ["O", 0.7345, 0.8851, 0.7798], ["O", 0.1627, 0.313, 0.6391], ["O", 0.1487, 0.8456, 0.9611], ["O", 0.6778, 0.8257, 0.6368], ["Sn", 0.2171, 0.0255, 0.6639], ["O", 0.7543, 0.145, 0.7537], ["O", 0.9797, 0.4739, 0.9606], ["O", 0.3055, 0.6309, 0.6392], ["Sn", 0.6342, 0.6369, 0.9326], ["O", 0.5912, 0.7361, 0.6877], ["O", 0.3691, 0.4219, 0.682], ["O", 0.7818, 0.3244, 0.8125], ["O", 0.5195, 0.5611, 0.8632], ["Sn", 0.9264, 0.7234, 0.8416], ["Sn", 0.0147, 0.3307, 0.9365], ["O", 0.7156, 0.9403, 0.8655], ["Sn", 0.2653, 0.326, 0.772], ["Sn", 0.316, 0.0084, 0.9381], ["Sn", 0.2297, 0.4792, 0.6672], ["Sn", 0.4946, 0.3465, 0.6633], ["O", 0.311, 0.8325, 0.9159], ["O", 0.6646, 0.482, 0.9107], ["O", 0.173, 0.6649, 0.7463], ["O", 0.1498, 0.8586, 0.6935], ["O", 0.3089, 0.1846, 0.7592], ["O", 0.3987, 0.8055, 0.8656], ["Sn", 0.7565, 0.524, 0.725], ["Sn", 0.3499, 0.7802, 0.7268], ["O", 0.8109, 0.809, 0.917], ["O", 0.4003, 0.1264, 0.9024], ["O", 0.4151, 0.1625, 0.687], ["O", 0.8868, 0.5138, 0.6915], ["O", 0.8422, 0.6655, 0.6367], ["O", 0.6302, 0.3046, 0.7336], ["Sn", 0.8912, 0.0859, 0.7645], ["O", 0.6551, 0.9929, 0.9182], ["O", 0.3393, 0.6733, 0.9601], ["O", 0.8527, 0.1584, 0.9624], ["O", 0.0289, 0.3389, 0.6819], ["O", 0.9937, 0.646, 0.8088], ["O", 0.9116, 0.2649, 0.8575], ["O", 0.2727, 0.8579, 0.7975], ["O", 0.8221, 0.6468, 0.9591], ["Sn", 0.4307, 0.4128, 0.8346], ["O", 0.1261, 0.9067, 0.7583], ["O", 0.9107, 0.9842, 0.7334], ["O", 0.5035, 0.51, 0.9596], ["O", 0.2467, 0.2755, 0.8159], ["O", 0.8598, 0.1971, 0.6385], ["O", 0.3469, 0.1856, 0.6373], ["Sn", 0.8477, 0.3435, 0.6653], ["O", 0.8461, 0.326, 0.9141], ["Sn", 0.7049, 0.6899, 0.6619], ["Sn", 0.0592, 0.2361, 0.8353], ["Sn", 0.9849, 0.8169, 0.936], ["O", 0.1163, 0.0876, 0.6909], ["O", 0.1053, 0.4254, 0.8215], ["Sn", 0.7238, 0.2879, 0.7712], ["O", 0.5246, 0.1841, 0.7897], ["O", 0.8546, 0.4875, 0.7593], ["O", 0.0683, 0.0988, 0.8604], ["O", 0.9791, 0.6472, 0.9155], ["O", 0.8874, 0.775, 0.6851], ["O", 0.6519, 0.8276, 0.9605], ["O", 0.1434, 0.4754, 0.9076], ["Sn", 0.5419, 0.1212, 0.7112], ["Sn", 0.326, 0.0322, 0.7747], ["O", 0.822, 0.0023, 0.6806], ["Sn", 0.4762, 0.8282, 0.937], ["Sn", 0.1554, 0.6518, 0.9005], ["O", 0.3529, 0.2909, 0.8723], ["O", 0.855, 0.5364, 0.8584], ["O", 0.3707, 0.0546, 0.8441], ["O", 0.5196, 0.7054, 0.9095]]}, "structure_after_r2scan": {"lattice_angstrom": [[9.567, 5.524, 0.0], [-9.567, 5.524, 0.0], [0.0, 0.0, 46.795]], "sites_fractional": [["Ga", 0.0032, 0.505, 0.6007], ["Ga", 0.1692, 0.8359, 0.5993], ["Ga", 0.0045, 0.0016, 0.5994], ["Ga", 0.169, 0.3317, 0.5995], ["Ga", 0.3326, 0.6621, 0.6012], ["Ga", 0.3362, 0.1698, 0.5974], ["Ga", 0.5065, 0.5043, 0.5983], ["Ga", 0.6687, 0.8343, 0.5977], ["Ga", 0.5063, 0.9972, 0.6017], ["Ga", 0.6679, 0.334, 0.6019], ["Ga", 0.8361, 0.6666, 0.5972], ["Ga", 0.8372, 0.1728, 0.5993], ["N", 0.1686, 0.6692, 0.5866], ["N", 0.339, 0.0013, 0.5871], ["N", 0.169, 0.1674, 0.5847], ["N", 0.3363, 0.4981, 0.5861], ["N", 0.4984, 0.8289, 0.586], ["N", 0.5051, 0.3357, 0.5859], ["N", 0.6714, 0.6694, 0.5845], ["N", 0.8377, 0.0048, 0.5863], ["N", 0.6679, 0.1685, 0.5867], ["N", 0.8341, 0.4974, 0.5861], ["N", 0.003, 0.8353, 0.5853], ["N", 0.0055, 0.34, 0.5862], ["Ga", 0.1669, 0.6667, 0.5446], ["Ga", 0.3346, 0.9997, 0.5446], ["Ga", 0.1667, 0.1671, 0.5436], ["Ga", 0.3335, 0.4999, 0.5444], ["Ga", 0.4989, 0.8326, 0.5445], ["Ga", 0.5016, 0.334, 0.5441], ["Ga", 0.6672, 0.6671, 0.5433], ["Ga", 0.8344, 0.0011, 0.5443], ["Ga", 0.6664, 0.167, 0.5448], ["Ga", 0.8332, 0.4986, 0.5443], ["Ga", 0.0007, 0.8341, 0.5438], ["Ga", 0.001, 0.3348, 0.5444], ["N", 0.0, 0.5, 0.5304], ["N", 0.1667, 0.8333, 0.5304], ["N", 0.0, 0.0, 0.5304], ["N", 0.1667, 0.3333, 0.5304], ["N", 0.3333, 0.6667, 0.5304], ["N", 0.3333, 0.1667, 0.5304], ["N", 0.5, 0.5, 0.5304], ["N", 0.6667, 0.8333, 0.5304], ["N", 0.5, 0.0, 0.5304], ["N", 0.6667, 0.3333, 0.5304], ["N", 0.8333, 0.6667, 0.5304], ["N", 0.8333, 0.1667, 0.5304], ["Ga", 0.0, 0.5, 0.4886], ["Ga", 0.1667, 0.8333, 0.4886], ["Ga", 0.0, 0.0, 0.4886], ["Ga", 0.1667, 0.3333, 0.4886], ["Ga", 0.3333, 0.6667, 0.4886], ["Ga", 0.3333, 0.1667, 0.4886], ["Ga", 0.5, 0.5, 0.4886], ["Ga", 0.6667, 0.8333, 0.4886], ["Ga", 0.5, 0.0, 0.4886], ["Ga", 0.6667, 0.3333, 0.4886], ["Ga", 0.8333, 0.6667, 0.4886], ["Ga", 0.8333, 0.1667, 0.4886], ["N", 0.1667, 0.6667, 0.4749], ["N", 0.3333, 1.0, 0.4749], ["N", 0.1667, 0.1667, 0.4749], ["N", 0.3333, 0.5, 0.4749], ["N", 0.5, 0.8333, 0.4749], ["N", 0.5, 0.3333, 0.4749], ["N", 0.6667, 0.6667, 0.4749], ["N", 0.8333, 1.0, 0.4749], ["N", 0.6667, 0.1667, 0.4749], ["N", 0.8333, 0.5, 0.4749], ["N", 0.0, 0.8333, 0.4749], ["N", 1.0, 0.3333, 0.4749], ["Ga", 0.1667, 0.6667, 0.4331], ["Ga", 0.3333, 1.0, 0.4331], ["Ga", 0.1667, 0.1667, 0.4331], ["Ga", 0.3333, 0.5, 0.4331], ["Ga", 0.5, 0.8333, 0.4331], ["Ga", 0.5, 0.3333, 0.4331], ["Ga", 0.6667, 0.6667, 0.4331], ["Ga", 0.8333, 1.0, 0.4331], ["Ga", 0.6667, 0.1667, 0.4331], ["Ga", 0.8333, 0.5, 0.4331], ["Ga", 0.0, 0.8333, 0.4331], ["Ga", 1.0, 0.3333, 0.4331], ["N", 0.0, 0.5, 0.4194], ["N", 0.1667, 0.8333, 0.4194], ["N", 0.0, 0.0, 0.4194], ["N", 0.1667, 0.3333, 0.4194], ["N", 0.3333, 0.6667, 0.4194], ["N", 0.3333, 0.1667, 0.4194], ["N", 0.5, 0.5, 0.4194], ["N", 0.6667, 0.8333, 0.4194], ["N", 0.5, 0.0, 0.4194], ["N", 0.6667, 0.3333, 0.4194], ["N", 0.8333, 0.6667, 0.4194], ["N", 0.8333, 0.1667, 0.4194], ["Ga", 0.0, 0.5, 0.3776], ["Ga", 0.1667, 0.8333, 0.3776], ["Ga", 0.0, 0.0, 0.3776], ["Ga", 0.1667, 0.3333, 0.3776], ["Ga", 0.3333, 0.6667, 0.3776], ["Ga", 0.3333, 0.1667, 0.3776], ["Ga", 0.5, 0.5, 0.3776], ["Ga", 0.6667, 0.8333, 0.3776], ["Ga", 0.5, 0.0, 0.3776], ["Ga", 0.6667, 0.3333, 0.3776], ["Ga", 0.8333, 0.6667, 0.3776], ["Ga", 0.8333, 0.1667, 0.3776], ["N", 0.1667, 0.6667, 0.3639], ["N", 0.3333, 1.0, 0.3639], ["N", 0.1667, 0.1667, 0.3639], ["N", 0.3333, 0.5, 0.3639], ["N", 0.5, 0.8333, 0.3639], ["N", 0.5, 0.3333, 0.3639], ["N", 0.6667, 0.6667, 0.3639], ["N", 0.8333, 1.0, 0.3639], ["N", 0.6667, 0.1667, 0.3639], ["N", 0.8333, 0.5, 0.3639], ["N", 0.0, 0.8333, 0.3639], ["N", 1.0, 0.3333, 0.3639], ["H", 0.3333, 1.0, 0.3421], ["H", 0.1667, 0.1667, 0.3421], ["H", 0.3333, 0.5, 0.3421], ["H", 0.5, 0.8333, 0.3421], ["H", 0.6667, 0.6667, 0.3421], ["H", 0.6667, 0.1667, 0.3421], ["H", 0.8333, 0.5, 0.3421], ["H", 0.0, 0.8333, 0.3421], ["H", 1.0, 0.3333, 0.3421], ["Ga", 0.9975, 0.4973, 0.0004], ["Ga", 0.1636, 0.8327, 0.0007], ["Ga", 0.9978, 0.9991, 0.0006], ["Ga", 0.1638, 0.3322, 0.9986], ["Ga", 0.3315, 0.6648, 0.9986], ["Ga", 0.3305, 0.1669, 0.9996], ["Ga", 0.4965, 0.4986, 0.9985], ["Ga", 0.6624, 0.8317, 0.0017], ["Ga", 0.4948, 1.0, 0.0003], ["Ga", 0.6622, 0.332, 0.9991], ["Ga", 0.8288, 0.6628, 0.0009], ["Ga", 0.8327, 0.1676, 0.0012], ["N", 0.1644, 0.6658, 0.0129], ["N", 0.3294, 0.9987, 0.0142], ["N", 0.1628, 0.1653, 0.0135], ["N", 0.3311, 0.4989, 0.0131], ["N", 0.4973, 0.8339, 0.0137], ["N", 0.4974, 0.3338, 0.0134], ["N", 0.6644, 0.6658, 0.0135], ["N", 0.8303, 0.998, 0.014], ["N", 0.6634, 0.1652, 0.0132], ["N", 0.8311, 0.4988, 0.0137], ["N", 0.9953, 0.8304, 0.0137], ["N", 0.9987, 0.3335, 0.0144], ["Ga", 0.1667, 0.6664, 0.055], ["Ga", 0.333, 0.0002, 0.0555], ["Ga", 0.1666, 0.1671, 0.0551], ["Ga", 0.333, 0.4996, 0.0547], ["Ga", 0.4991, 0.8333, 0.0554], ["Ga", 0.4997, 0.3337, 0.0549], ["Ga", 0.666, 0.6659, 0.0554], ["Ga", 0.8332, 0.9999, 0.0557], ["Ga", 0.6661, 0.1666, 0.0551], ["Ga", 0.8331, 0.4994, 0.0554], ["Ga", 0.9994, 0.8329, 0.0555], ["Ga", 0.0007, 0.3336, 0.0555], ["N", 0.0, 0.5, 0.0692], ["N", 0.1667, 0.8333, 0.0692], ["N", 0.0, 0.0, 0.0692], ["N", 0.1667, 0.3333, 0.0692], ["N", 0.3333, 0.6667, 0.0692], ["N", 0.3333, 0.1667, 0.0692], ["N", 0.5, 0.5, 0.0692], ["N", 0.6667, 0.8333, 0.0692], ["N", 0.5, 0.0, 0.0692], ["N", 0.6667, 0.3333, 0.0692], ["N", 0.8333, 0.6667, 0.0692], ["N", 0.8333, 0.1667, 0.0692], ["Ga", 0.0, 0.5, 0.111], ["Ga", 0.1667, 0.8333, 0.111], ["Ga", 0.0, 0.0, 0.111], ["Ga", 0.1667, 0.3333, 0.111], ["Ga", 0.3333, 0.6667, 0.111], ["Ga", 0.3333, 0.1667, 0.111], ["Ga", 0.5, 0.5, 0.111], ["Ga", 0.6667, 0.8333, 0.111], ["Ga", 0.5, 0.0, 0.111], ["Ga", 0.6667, 0.3333, 0.111], ["Ga", 0.8333, 0.6667, 0.111], ["Ga", 0.8333, 0.1667, 0.111], ["N", 0.1667, 0.6667, 0.1247], ["N", 0.3333, 1.0, 0.1247], ["N", 0.1667, 0.1667, 0.1247], ["N", 0.3333, 0.5, 0.1247], ["N", 0.5, 0.8333, 0.1247], ["N", 0.5, 0.3333, 0.1247], ["N", 0.6667, 0.6667, 0.1247], ["N", 0.8333, 1.0, 0.1247], ["N", 0.6667, 0.1667, 0.1247], ["N", 0.8333, 0.5, 0.1247], ["N", 0.0, 0.8333, 0.1247], ["N", 1.0, 0.3333, 0.1247], ["Ga", 0.1667, 0.6667, 0.1665], ["Ga", 0.3333, 1.0, 0.1665], ["Ga", 0.1667, 0.1667, 0.1665], ["Ga", 0.3333, 0.5, 0.1665], ["Ga", 0.5, 0.8333, 0.1665], ["Ga", 0.5, 0.3333, 0.1665], ["Ga", 0.6667, 0.6667, 0.1665], ["Ga", 0.8333, 1.0, 0.1665], ["Ga", 0.6667, 0.1667, 0.1665], ["Ga", 0.8333, 0.5, 0.1665], ["Ga", 0.0, 0.8333, 0.1665], ["Ga", 1.0, 0.3333, 0.1665], ["N", 0.0, 0.5, 0.1802], ["N", 0.1667, 0.8333, 0.1802], ["N", 0.0, 0.0, 0.1802], ["N", 0.1667, 0.3333, 0.1802], ["N", 0.3333, 0.6667, 0.1802], ["N", 0.3333, 0.1667, 0.1802], ["N", 0.5, 0.5, 0.1802], ["N", 0.6667, 0.8333, 0.1802], ["N", 0.5, 0.0, 0.1802], ["N", 0.6667, 0.3333, 0.1802], ["N", 0.8333, 0.6667, 0.1802], ["N", 0.8333, 0.1667, 0.1802], ["Ga", 0.0, 0.5, 0.222], ["Ga", 0.1667, 0.8333, 0.222], ["Ga", 0.0, 0.0, 0.222], ["Ga", 0.1667, 0.3333, 0.222], ["Ga", 0.3333, 0.6667, 0.222], ["Ga", 0.3333, 0.1667, 0.222], ["Ga", 0.5, 0.5, 0.222], ["Ga", 0.6667, 0.8333, 0.222], ["Ga", 0.5, 0.0, 0.222], ["Ga", 0.6667, 0.3333, 0.222], ["Ga", 0.8333, 0.6667, 0.222], ["Ga", 0.8333, 0.1667, 0.222], ["N", 0.1667, 0.6667, 0.2357], ["N", 0.3333, 1.0, 0.2357], ["N", 0.1667, 0.1667, 0.2357], ["N", 0.3333, 0.5, 0.2357], ["N", 0.5, 0.8333, 0.2357], ["N", 0.5, 0.3333, 0.2357], ["N", 0.6667, 0.6667, 0.2357], ["N", 0.8333, 1.0, 0.2357], ["N", 0.6667, 0.1667, 0.2357], ["N", 0.8333, 0.5, 0.2357], ["N", 0.0, 0.8333, 0.2357], ["N", 1.0, 0.3333, 0.2357], ["H", 0.3333, 1.0, 0.2575], ["H", 0.1667, 0.1667, 0.2575], ["H", 0.3333, 0.5, 0.2575], ["H", 0.5, 0.8333, 0.2575], ["H", 0.6667, 0.6667, 0.2575], ["H", 0.6667, 0.1667, 0.2575], ["H", 0.8333, 0.5, 0.2575], ["H", 0.0, 0.8333, 0.2575], ["H", 1.0, 0.3333, 0.2575], ["O", 0.7033, 0.1788, 0.687], ["O", 0.6043, 0.0208, 0.8199], ["O", 0.5235, 0.9834, 0.6399], ["Sn", 0.0142, 0.9075, 0.7187], ["Sn", 0.7274, 0.9349, 0.822], ["Sn", 0.823, 0.9953, 0.9389], ["O", 0.4577, 0.4912, 0.7937], ["O", 0.4746, 0.73, 0.7458], ["Sn", 0.5805, 0.1765, 0.831], ["O", 0.9917, 0.5213, 0.6414], ["O", 0.4073, 0.9856, 0.7416], ["O", 0.4862, 0.9226, 0.6978], ["Sn", 0.0316, 0.6952, 0.7668], ["Sn", 0.9501, 0.4617, 0.8367], ["O", 0.1155, 0.8815, 0.8528], ["O", 0.566, 0.3517, 0.8416], ["O", 0.6663, 0.3378, 0.6426], ["Sn", 0.5707, 0.6901, 0.7778], ["O", 0.9091, 0.0973, 0.8094], ["O", 0.1201, 0.6491, 0.8578], ["O", 0.1415, 0.9668, 0.9112], ["O", 0.8017, 0.7926, 0.8291], ["O", 0.1539, 0.8447, 0.6395], ["O", 0.0633, 0.2651, 0.7683], ["Sn", 0.2231, 0.0799, 0.8739], ["O", 0.6188, 0.5934, 0.7432], ["O", 0.5409, 0.7466, 0.8192], ["Sn", 0.774, 0.1508, 0.889], ["Sn", 0.9921, 0.1487, 0.664], ["Sn", 0.6257, 0.9344, 0.6676], ["O", 0.5448, 0.5146, 0.6373], ["O", 0.0357, 0.0207, 0.6385], ["O", 0.3049, 0.622, 0.6992], ["Sn", 0.8188, 0.4708, 0.9372], ["O", 0.1562, 0.3283, 0.9601], ["O", 0.4675, 0.9862, 0.9602], ["Sn", 0.5414, 0.3203, 0.8864], ["Sn", 0.2752, 0.8425, 0.8397], ["Sn", 0.4615, 0.5744, 0.7146], ["O", 0.9072, 0.7131, 0.7371], ["O", 0.3264, 0.1606, 0.9613], ["O", 0.964, 0.9641, 0.961], ["Sn", 0.5355, 0.7479, 0.8661], ["O", 0.6306, 0.5056, 0.6899], ["Sn", 0.9934, 0.6914, 0.6653], ["O", 0.9379, 0.1498, 0.9104], ["O", 0.641, 0.2109, 0.8732], ["O", 0.3117, 0.4449, 0.7393], ["O", 0.6663, 0.3356, 0.9606], ["O", 0.7312, 0.8871, 0.7795], ["O", 0.1591, 0.3125, 0.6391], ["O", 0.15, 0.8499, 0.961], ["O", 0.6756, 0.8247, 0.6368], ["Sn", 0.211, 0.0256, 0.6636], ["O", 0.751, 0.1478, 0.7539], ["O", 0.9814, 0.4785, 0.9606], ["O", 0.3057, 0.6306, 0.6392], ["Sn", 0.6367, 0.6433, 0.9331], ["O", 0.5859, 0.7346, 0.6875], ["O", 0.3658, 0.4225, 0.682], ["O", 0.7774, 0.3249, 0.8123], ["O", 0.5199, 0.5647, 0.8631], ["Sn", 0.9236, 0.7285, 0.8415], ["Sn", 0.0167, 0.3358, 0.9366], ["O", 0.7096, 0.9437, 0.8654], ["Sn", 0.2622, 0.3293, 0.7722], ["Sn", 0.3173, 0.0123, 0.9382], ["Sn", 0.2251, 0.4785, 0.667], ["Sn", 0.4911, 0.3457, 0.663], ["O", 0.3138, 0.8381, 0.9156], ["O", 0.6646, 0.4866, 0.9107], ["O", 0.1678, 0.6668, 0.7463], ["O", 0.1454, 0.8581, 0.6936], ["O", 0.3019, 0.1846, 0.7602], ["O", 0.3822, 0.7877, 0.8653], ["Sn", 0.751, 0.5243, 0.7248], ["Sn", 0.3435, 0.781, 0.7263], ["O", 0.8128, 0.8137, 0.9169], ["O", 0.4002, 0.1333, 0.9027], ["O", 0.4103, 0.1617, 0.687], ["O", 0.8836, 0.5158, 0.6916], ["O", 0.8391, 0.6644, 0.6367], ["O", 0.624, 0.305, 0.7335], ["Sn", 0.8873, 0.0887, 0.7647], ["O", 0.6562, 0.9979, 0.9184], ["O", 0.3397, 0.6781, 0.9601], ["O", 0.8557, 0.1628, 0.9624], ["O", 0.025, 0.3398, 0.682], ["O", 0.9867, 0.6499, 0.8082], ["O", 0.9069, 0.2688, 0.8576], ["O", 0.2703, 0.8607, 0.7979], ["O", 0.8235, 0.651, 0.9589], ["Sn", 0.4288, 0.4167, 0.8347], ["O", 0.1223, 0.9067, 0.7579], ["O", 0.9117, 0.9902, 0.7338], ["O", 0.5064, 0.5141, 0.9598], ["O", 0.2429, 0.2839, 0.8162], ["O", 0.8566, 0.1984, 0.6385], ["O", 0.3424, 0.1854, 0.6373], ["Sn", 0.8443, 0.3449, 0.6652], ["O", 0.8476, 0.3323, 0.914], ["Sn", 0.7005, 0.6875, 0.6616], ["Sn", 0.0543, 0.2414, 0.8353], ["Sn", 0.9864, 0.8213, 0.9362], ["O", 0.1117, 0.0881, 0.6908], ["O", 0.0997, 0.431, 0.8216], ["Sn", 0.7181, 0.2895, 0.771], ["O", 0.5203, 0.1834, 0.7895], ["O", 0.8489, 0.4881, 0.7592], ["O", 0.0688, 0.1076, 0.8605], ["O", 0.9815, 0.6522, 0.9153], ["O", 0.8828, 0.7752, 0.685], ["O", 0.6538, 0.8313, 0.9604], ["O", 0.1443, 0.4792, 0.9072], ["Sn", 0.5378, 0.1212, 0.711], ["Sn", 0.3216, 0.0322, 0.7746], ["O", 0.8169, 0.0033, 0.6808], ["Sn", 0.478, 0.8329, 0.9374], ["Sn", 0.1578, 0.6564, 0.9004], ["O", 0.3516, 0.2962, 0.8724], ["O", 0.8433, 0.5384, 0.8572], ["O", 0.3694, 0.0559, 0.845], ["O", 0.5202, 0.7093, 0.9096]]}, "definitions": "The barrier for holes is the channel's valence edge less the insulator's, and that for electrons is the insulator's conduction edge less the channel's. By our own rule, the glass's valence edge passes over one filled level for every 20 anions, which in oxides usually puts it 0.2 to 0.7 eV under the highest, and with nitrogen can put it further. Its conduction edge passes over up to as many empty levels that are spread over fewer than ten atoms.", "run_times": ["r²SCAN and HSE06 on the channel's crystal (4 atoms): 11 s on 16 vCPUs (Intel Xeon).", "melt, quench and vibrations of the glass with PET-MAD, 6 runs (111 atoms): 838 to 2,584 s each on 4 vCPUs (AMD EPYC, Intel Xeon).", "r²SCAN relaxation of the glass in the DFT code, 6 runs (111 atoms): 96 to 337 s each on 16 vCPUs (AMD EPYC).", "levels of the glass in the DFT code, once with HSE06 and twice with dielectric-dependent PBE0, 6 runs (111 atoms): 281 to 1,157 s each on 16 vCPUs (AMD EPYC, Intel Xeon).", "melt and quench of the insulator on the channel with PET-MAD, 10 runs (291 atoms): 908 to 3,306 s each on 16 vCPUs (AMD EPYC, Intel Xeon).", "r²SCAN relaxation of the stack in the DFT code, 10 runs (381 atoms): 415 to 918 s each on 16 vCPUs (AMD EPYC, Intel Xeon)."]}